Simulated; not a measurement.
{"formula": "Sr2NiPdO5", "space_group": "Cmc2_1", "property": "magnetic ground state among collinear orders", "method": {"name": "r²SCAN+U (U = 2.4 eV on Ni)", "program": "dft", "known_error": "On oxides and halides with a U in our tests, it told rightly whether a magnet has a net moment or is an antiferromagnet in 158 of 184, missed measured ordered moments by 0.3 μB on average, and gave an order to 10 of 11 that really have none. Its competing phases and elements may have used any of our builds. Put on one zero, their energies agreed within 0.13 meV per atom in nine of ten, but about one magnetic run in fifty ended in another state."}, "notes": ["The moments are spins alone, and a site's is that within a sphere whose radius is about 0.4 of its atom's shortest bond.", "A label such as O3 counts that element's sites, in the structure's order.", "In our tests on oxides of divalent Mn or Ni, the gap in r²SCAN with a U was mostly too narrow, by up to 1.8 eV."], "caution": "Some of these results are doubtful; see the notes after them.", "values": {"magnetic_order": "antiferromagnetic", "kind_of_order_is_decided_in_this_method": true, "net_moment_μB_per_formula_unit": 0.0, "site_moments_μB": {"Ni": [1.6, -1.6], "O3": [0.08, -0.08], "O5": [0.07, -0.07]}, "list_of_orders": [{"order": "the ground state's order (spins opposed in all of the Ni–Ni pairs at 3.25 Å and none at 5.51 Å)", "energy_meV_per_magnetic_atom": -13.9}, {"order": "spins opposed in all of the Ni–Ni pairs at 3.25 Å and half at 5.51 Å", "energy_meV_per_magnetic_atom": -13.8}, {"order": "spins opposed in all of the Ni–Ni pairs at 3.25 Å and all at 5.51 Å", "energy_meV_per_magnetic_atom": -13.7}, {"order": "spins opposed in half of the Ni–Ni pairs at 3.25 Å and none at 5.51 Å", "energy_meV_per_magnetic_atom": -8.3}, {"order": "parallel spins", "energy_meV_per_magnetic_atom": 0}]}, "structure": {"cell": {"a": 3.249, "b": 13.791, "c": 10.681}, "sites": [["Sr", "4a", 0, 0.0905, 0], ["Sr", "4a", 0, 0.1349, 0.3591], ["Ni", "4a", 0, 0.4519, 0.2134], ["Pd", "4a", 0, 0.2186, 0.6349], ["O", "4a", 0, 0.0733, 0.6068], ["O", "4a", 0, 0.2697, 0.0152], ["O", "4a", 0, 0.3045, 0.2504], ["O", "4a", 0, 0.3644, 0.6715], ["O", "4a", 0, 0.4997, 0.3775]], "relaxed_in": "r²SCAN+U (U = 2.4 eV on Ni)", "starting_structure": "a calculated one from the Alexandria database"}, "ground_state": {"method": "r²SCAN+U", "program": "dft", "energy_above_hull_meV_per_atom": 104}, "notes_on_the_results": {"notes": ["By their coarse meshes of k-points, the list's energies can be several meV off.", "Spins are opposed in all of the Ni–Ni pairs at 3.25 Å. The spins form alternating (110) layers, 3.2 Å apart.", "This is the lowest state found from 12 collinear starts. The list's distances and energies, per Ni, are from rougher runs with fewer k-points, on the structure relaxed from parallel spins. With the two compared states relaxed and with the full k-points, this state lies 14.7 meV per Ni below parallel spins. The list leaves out further states, from −7.3 up.", "The electrons with a U may settle in several states, and this is the lowest that a search found in this cell. A run that starts from free atoms' orbitals, with high parallel spins, ends instead in a metal. That lies 19 meV per atom above the lowest state that a search of the orbitals finds, with both on a starting guess that a learned potential had relaxed and DFT hadn't."]}}